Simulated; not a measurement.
{"formula": "TeO2", "space_group": "Pbca", "property": "surface energy and band edges", "of": {"face": "(1 0 0)", "termination": "half a plane of Te, with half a plane of O at 0.64 Å, half a plane of O at 1.04 Å, half a plane of O at 1.42 Å, half a plane of O at 1.82 Å, half a plane of Te at 2.46 Å and Te at 2.68 Å beneath it as cut"}, "method": {"name": "r²SCAN+rVV10 on a slab, with HSE06 for the band edges that are marked so", "program": "dft", "known_error": "In our tests on ten faces, ionisation energies were on average 0.4 eV off in HSE06 and 0.8 in r²SCAN, and up to 1.1 and 1.7 too low (MgO), and seven faces' affinities 0.3 and 0.4 eV off on average, and up to 0.9 and 1.2; the surface energy is untested."}, "notes": ["Layers, chains or molecules can stay where the learned potential left them, with forces under the limit, so the outer atoms' moves are unsure.", "The cut isn't flat, but goes round some atoms.", "The cut breaks 5.9 Te–O (2.15 Å) bonds per nm², for the two new faces together.", "The slab is bare and stoichiometric. A learned potential (PET-OMat) chose its cut and starting positions, from which r²SCAN+rVV10 relaxed it, with its middle held. A reconstruction may have been missed.", "The values leave out spin–orbit coupling.", "The remaining notes are on the crystal's structure and ground state.", "A real form can lie above another if it is made at high pressure or temperature. DFT can also misrank two forms, as r²SCAN puts rutile above anatase, and hcp Co above bcc.", "The gap in r²SCAN+rVV10 is typically 20 to 30% too narrow, by our tests."], "caution": "Some of these results are doubtful; see the notes after them.", "structure": {"cell": {"a": 5.358, "b": 5.611, "c": 12.159}, "sites": [["Te", "8c", 0.0205, 0.123, 0.1177], ["O", "8c", 0.139, 0.1697, 0.9715], ["O", "8c", 0.2137, 0.0808, 0.6666]], "relaxed_in": "r²SCAN+rVV10", "starting_structure": "a measured one from the Crystallography Open Database", "slab": {"atoms": 72, "thickness_A": 16.1, "surface_cell": {"a": 5.61, "b": 12.16, "gamma": 90.0}}}, "values": {"surface_energy_J_per_m2": 0.55, "ionisation_energy_eV": 5.46, "electron_affinity_eV": 2.9, "ionisation_energy_hse06_eV": 5.88, "electron_affinity_hse06_eV": 2.59, "gap_at_face_eV": 2.56, "tensile_surface_stress_averaged_over_directions_N_per_m": 0.0, "outer_atoms_move_out_from_slab_middle_A": {"Te": -0.46}}, "ground_state": {"method": "r²SCAN+rVV10", "program": "dft", "energy_above_hull_meV_per_atom": 7, "magnetic_order": "none"}, "notes_on_the_results": {"notes": ["The surface stress isn't converged with thickness: a thinner slab gives -0.2 N/m.", "Another cut of this face gives 0.55 J/m².", "The remaining notes are on the crystal's structure and ground state.", "The crystal lies 7 meV per atom above another structure of this formula, a measured one (COD 1530871) in space group P4_32_12, whose strongest bonds, judged by their lengths, form a three-dimensional network."]}, "run_times": {"this_property": ["The learned potential PET-OMat, first guess at the structure, which DFT may not use (24 atoms): 10 s on 4 vCPUs (AMD EPYC).", "The learned potential PET-OMat, screening and relaxations of candidate slabs, 5 runs: from 11 s (at most 128 atoms) to 7.8 min (at most 128 atoms, 13 faces) on 16 vCPUs, summing to 21 min.", "r²SCAN+rVV10 relaxation in a fixed cell, 9 runs (cell with vacuum): from 29 s (24 atoms, 9 k-points, 4 steps) to 84 min (216 atoms, 3 k-points, 10 steps) on 16 vCPUs (AMD EPYC), summing to 2.8 h.", "r²SCAN+rVV10 relaxation in a fixed cell (216 atoms, 3 k-points, cell with vacuum, 11 steps): 70 min on 32 vCPUs (AMD EPYC).", "r²SCAN+rVV10 single point, 5 runs: from 31 s (24 atoms, 32 k-points) to 61 s (48 atoms, 3 k-points, cell with vacuum) on 4 vCPUs (AMD EPYC), summing to 3.6 min.", "r²SCAN+rVV10 single point, 11 runs: from 15 s (24 atoms, 52 k-points) to 13 min (144 atoms, 4 k-points, cell with vacuum) on 16 vCPUs (AMD EPYC), summing to 35 min.", "r²SCAN+rVV10 single point, 2 runs (216 atoms, 4 k-points, cell with vacuum): 6.2 to 13 min each on 32 vCPUs (AMD EPYC).", "r²SCAN+rVV10 single point with band energies, 3 runs (cell with vacuum): from 1.8 min (48 atoms, 16 k-points, bands at 28 k-points) to 5.4 min (72 atoms, 8 k-points, bands at 18 k-points) on 16 vCPUs (AMD EPYC), summing to 9.9 min.", "r²SCAN+rVV10 single point with band energies, 2 runs (24 atoms, bands at 1 k-point): 22 s (18 k-points) and 27 s (24 k-points) on 4 vCPUs (AMD EPYC).", "r²SCAN+rVV10 single point with band energies, 2 runs (216 atoms, 4 k-points, bands at 13 k-points, cell with vacuum): 19 to 53 min each on 32 vCPUs (AMD EPYC).", "HSE06 single point with band energies (24 atoms, 24 k-points, bands at 1 k-point): 2.3 min on 16 vCPUs (AMD EPYC).", "HSE06 single point, 3 runs (cell with vacuum): from 1.8 min (24 atoms, 9 k-points) to 8.8 min (48 atoms, 3 k-points) on 16 vCPUs (AMD EPYC), summing to 17 min.", "HSE06 single point, out of memory, 2 runs (144 atoms, 3 k-points, cell with vacuum): 57 to 83 s each on 16 vCPUs (AMD EPYC).", "Together these used 154 vCPU-hours.", "These runs were for 5 cuts of its faces together."]}}